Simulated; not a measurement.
{"formula": "Bi3Te2S", "space_group": "P-3m1", "property": "band gap", "method": {"name": "HSE06, without phonons or spin–orbit coupling, but for the values that name the coupling", "program": "dft", "known_error": "In our tests HSE06 closed several narrow gaps, of up to 0.3 eV, and an optical one of 0.75 eV. A zero can also be false where the real crystal has a lower symmetry."}, "notes": ["The calculation keeps the crystal's symmetry, so it could miss a gap that needs orbitals or charges to order, or atoms to pair.", "The remaining notes are on the crystal's structure and ground state.", "A crystal with this formula and space group has been made, but this one began from another, predicted structure, and needn't have the same arrangement of atoms."], "caution": "The crystal's structure or ground state is in some doubt; see the notes after the results.", "values": {"band_gap_eV": 0.0, "band_gap_with_spin_orbit_eV": 0.0}, "structure": {"cell": {"a": 4.303, "c": 24.267}, "sites": [["Bi", "2c", 0, 0, 0.136], ["Bi", "2d", "1/3", "2/3", 0.2761], ["Bi", "2d", "1/3", "2/3", 0.5351], ["Te", "2c", 0, 0, 0.3488], ["Te", "2d", "1/3", "2/3", 0.0639], ["S", "2d", "1/3", "2/3", 0.7934]], "relaxed_in": "r²SCAN+rVV10", "starting_structure": "a guess, made by putting other elements into another crystal's structure, and relaxing or resizing it with learned potentials"}, "ground_state": {"method": "r²SCAN+rVV10", "program": "dft", "energy_above_hull_meV_per_atom": 4, "band_gap_eV": 0.0, "band_gap_with_spin_orbit_eV": 0.0, "magnetic_order": "none"}, "notes_on_the_results": {"notes": ["The valence and conduction bands overlap, by at least 0.09 eV.", "When HSE06 is made self-consistent with spin–orbit coupling, any gap is still under 0.05 eV.", "The remaining notes are on the crystal's structure and ground state.", "The ground state's bands, in r²SCAN+rVV10, touch or overlap only slightly, and that functional can close a real gap."]}, "run_times": {"this_property": ["HSE06 single point with band energies (12 atoms, 98 k-points, bands at 5 k-points): 4.4 min on 16 vCPUs (AMD EPYC).", "HSE06+SOC single point with band energies (12 atoms, 98 k-points, bands at 4 k-points): 1.7 h on 16 vCPUs (AMD EPYC).", "Together these used 29 vCPU-hours."]}}